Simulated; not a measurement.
{"formula": "LaMg2InGe", "space_group": "I4mm", "property": "relaxed structure and formation energy", "method": {"name": "r²SCAN", "program": "dft", "known_error": "On alloys and other crystals with few anions or none in our tests, it missed measured formation enthalpies by 0.05 eV per atom and volumes by 1.5% on average. Its competing phases and elements may have used any of our builds. Put on one zero, their energies agreed within 0.13 meV per atom in nine of ten, but about one magnetic run in fifty ended in another state."}, "notes": ["A learned potential took the relaxation's first steps, and DFT finished it. No distortion of lower symmetry was looked for, except any that an order of spins or orbitals brings, so the crystal may be unstable against one.", "The hull is built from a list of measured and predicted phases of these elements, in the same method. Most of those were relaxed by a learned potential and then loosely by DFT, which in a few left the potential's cell as it was.", "The states at the Fermi level are averaged over about 0.1 eV.", "Our list of phases has no other structure of this formula, so none was compared."], "caution": "Some of these results are doubtful; see the notes after them.", "values": {"formation_energy_eV_per_atom": -0.521, "energy_above_hull_meV_per_atom": 39, "cohesive_energy_eV_per_atom": 3.25, "band_gap_eV": 0.0, "states_at_fermi_level_per_eV_per_atom": 0.42, "unenhanced_sommerfeld_coefficient_mJ_per_K2_per_mol_of_atoms": 0.99, "density_g_per_cm3": 5.1, "volume_Å3_per_atom": 24.43, "magnetic_order": "ferromagnetic", "kind_of_order_is_decided_in_this_method": true, "net_moment_μB_per_formula_unit": 0.4, "dimensions_of_bonding": 3, "is_polar": true, "nearest_neighbours_Å": {"In–Ge": 2.67, "Mg–Ge": 2.77, "La–Ge": 3.4}, "neighbours": {"La": "4 Ge at 3.40 Å, 4 In at 3.48 Å and 8 Mg (4 at 3.64 and 4 at 3.92 Å)", "Mg": "2 Ge at 2.77 Å, 2 In at 2.86 Å, 4 Mg at 3.17 Å and 4 La (2 at 3.64 and 2 at 3.92 Å)", "In": "1 Ge at 2.67 Å, 4 Mg at 2.86 Å and 4 La at 3.48 Å", "Ge": "1 In at 2.67 Å, 4 Mg at 2.77 Å and 4 La at 3.40 Å"}, "lowest_mixture_of_other_formulas": [{"formula": "LaMg2In2", "space_group": "I4/mmm", "share_of_atoms": 0.452, "formation_energy_eV_per_atom": -0.46, "structure_is_from": "OQMD"}, {"formula": "La4Mg5Ge6", "space_group": "Cmc2_1", "share_of_atoms": 0.387, "formation_energy_eV_per_atom": -0.749}, {"formula": "Mg2Ge", "space_group": "Fm-3m", "share_of_atoms": 0.136, "formation_energy_eV_per_atom": -0.351, "structure_is_from": "the Materials Project"}, {"formula": "LaIn3", "space_group": "P6_3/mmc", "share_of_atoms": 0.026, "formation_energy_eV_per_atom": -0.598, "structure_is_by_analogy": true}], "energy_above_that_mixture_meV_per_atom": 39}, "structure": {"cell": {"a": 4.48, "c": 12.177}, "sites": [["La", "2a", 0, 0, 0], ["Mg", "4b", 0, 0.5, 0.2355], ["In", "2a", 0, 0, 0.3821], ["Ge", "2a", 0, 0, 0.6012]], "relaxed_in": "r²SCAN", "before_relaxation": {"source": "a calculated one from the Open Quantum Materials Database", "space_group": "I4mm", "cell": {"a": 4.464, "c": 12.368}, "sites": [["La", "2a", 0, 0, 0], ["Mg", "4b", 0, 0.5, 0.2335], ["In", "2a", 0, 0, 0.3813], ["Ge", "2a", 0, 0, 0.5995]]}}, "notes_on_the_results": {"notes": ["The formation energy is relative to double hcp La, hcp Mg, tetragonal In and diamond Ge.", "DFT often gives a metal weak moments that the real one lacks, so this one's may not be real."]}, "run_times": {"relaxation_and_ground_state": ["The learned potential PET-MAD, first guess at the structure, which DFT may not use (5 atoms): 11 s on 4 vCPUs (AMD EPYC).", "r²SCAN single point, 9 runs: from 7 s (5 atoms, 288 k-points, light settings) to 43 s (5 atoms, 800 k-points, spin-polarised) on 4 vCPUs, summing to 2.5 min.", "r²SCAN single point (10 atoms, 144 k-points, spin-polarised, light settings): 11 s on 16 vCPUs (AMD EPYC).", "r²SCAN relaxation (5 atoms, 288 k-points, 5 steps): 13 s on 4 vCPUs (AMD EPYC).", "r²SCAN relaxation (5 atoms, 800 k-points, spin-polarised, 4 steps): 20 s on 16 vCPUs (AMD EPYC).", "r²SCAN single point with band energies (5 atoms, 800 k-points, bands at 172 k-points, spin-polarised): 15 s on 16 vCPUs (AMD EPYC).", "Together these used 24 vCPU-minutes."]}}